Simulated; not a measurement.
{"formula": "LaY3Pt8", "space_group": "P3m1", "property": "Bader charges", "method": {"name": "r²SCAN, with Bader's analysis of the density", "program": "our DFT code", "known_error": "In our tests on over 100 crystals, our DFT code's and VASP's mean charges of an element differed by 0.01 e in the median, and by about 0.3 e at most, in perchlorates, where our DFT code's match a calculation with all the electrons."}, "notes": ["Sites are numbered by element in the order of the structure's list, and are given only where an element's atoms differ by 0.05 e or more.", "A Bader charge is not an oxidation state: in a salt it's usually smaller, and in an alloy it also counts how the atoms share the space.", "Our own script averages the atoms' charges, and gives any maximum of the density on a bond between two like atoms of a non-metal or metalloid to those atoms.", "Electrons between the atoms, as in an electride, count as an atom's unless the density has a maximum there.", "The values leave out spin–orbit coupling."], "values": {"mean_charges_e": {"La": 1.52, "Y": 1.76, "Pt": -0.85}, "charges_of_unlike_sites_e": {"Pt1": -0.81, "Pt2": -0.78, "Pt3": -0.84, "Pt4": -0.9}, "mean_basin_volumes_Å3": {"La": 19.5, "Y": 14.8, "Pt": 20.7}}, "structure": {"cell": {"a": 5.453, "c": 8.905}, "sites": [["La", "1a", 0, 0, 0], ["Y", "1a", 0, 0, 0.3745], ["Y", "1b", "1/3", "2/3", 0.4948], ["Y", "1b", "1/3", "2/3", 0.8594], ["Pt", "1c", "2/3", "1/3", 0.4314], ["Pt", "1c", "2/3", "1/3", 0.9322], ["Pt", "3d", 0.4978, 0.5022, 0.1862], ["Pt", "3d", 0.8347, 0.1653, 0.6795]], "relaxed_in": "r²SCAN", "starting_structure": "a calculated one from the Alexandria database"}, "ground_state": {"method": "r²SCAN", "program": "our DFT code", "energy_above_hull_meV_per_atom": 103, "magnetic_order": "none"}, "run_times": {"this_property": ["Our DFT code, r²SCAN single point with Bader charges (12 atoms, 450 k-points): 2.1 min on 4 vCPUs (Intel Xeon)."]}}